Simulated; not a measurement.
{"formula": "CdZnO2", "space_group": "P3m1", "property": "Raman spectrum", "method": {"name": "harmonic modes at Γ, from force constants, Born charges and Raman tensors by perturbation theory in r²SCAN, with Placzek's formula for a powder's areas at 532 nm and 300 K, off resonance", "program": "The DFT code, with our own scripts for the modes, their symmetries and their areas", "known_error": "In our tests on 40 insulators, half of 110 measured Raman lines were met within 1.4%, and nine in ten within 7%."}, "notes": ["Strongest means of largest area. Widths aren't calculated, and a narrow line may stand taller.", "Only a few kinds of bond are examined in naming a mode's motion, so it may also stretch others.", "Stability away from Γ wasn't calculated.", "The remaining notes are on the crystal's structure and ground state.", "The gap of an oxide of Zn, Cd, In or tetravalent Sn in r²SCAN is often half the real one."], "caution": "Some of these results are doubtful; see the notes after them.", "structure": {"cell": {"a": 3.381, "c": 5.623}, "sites": [["Cd", "1a", 0, 0, 0], ["Zn", "1b", "1/3", "2/3", 0.4928], ["O", "1a", 0, 0, 0.391], ["O", "1b", "1/3", "2/3", 0.8371]], "relaxed_in": "r²SCAN", "starting_structure": "a calculated one from the Materials Project"}, "values": {"lines_allowed_by_symmetry": 6, "strongest_line_cm-1": null, "strongest_line_percent_of_area": null, "strongest_line_efficiency_1e-9_per_cm_per_sr": null, "total_efficiency_1e-9_per_cm_per_sr": null, "lines": [{"frequency_cm-1": 65, "symmetry": "E", "area_percent_of_strongest": null, "kinetic_energy_and_motion": "Zn 52%, Cd 36%"}, {"frequency_cm-1": 229, "symmetry": "A1", "area_percent_of_strongest": null, "kinetic_energy_and_motion": "Zn 55%, Cd 42%"}, {"frequency_cm-1": 320, "symmetry": "E", "area_percent_of_strongest": null, "kinetic_energy_and_motion": "O 82%, Zn 17%; stretches Zn–O"}, {"frequency_cm-1": 381, "symmetry": "A1", "area_percent_of_strongest": null, "kinetic_energy_and_motion": "O 85%"}, {"frequency_cm-1": 396, "symmetry": "E", "area_percent_of_strongest": null, "kinetic_energy_and_motion": "O 90%"}, {"frequency_cm-1": 548, "symmetry": "A1", "area_percent_of_strongest": null, "kinetic_energy_and_motion": "O 96%; stretches Zn–O"}], "optical_modes_by_where_symmetry_allows_them": {"Raman and infrared": "3A1 + 3E"}, "mean_electronic_permittivity": 6.04}, "ground_state": {"method": "r²SCAN", "program": "dft", "energy_above_hull_meV_per_atom": 92, "magnetic_order": "none"}, "notes_on_the_results": {"notes": ["In r²SCAN the least direct gap is only 0.43 eV, under our limit of 0.7 eV, below which a response of third order depends strongly on the gap, and may not be converged. So the lines' areas are unsettled, and nothing that rests on them counts as a value.", "By the unsettled areas, the line of largest area, at 65 cm⁻¹ and of symmetry E, has an efficiency of 1390 × 10⁻⁹ per cm and steradian, and 34% of the area of all the transverse lines. Together, they have 4138 × 10⁻⁹ per cm and steradian.", "The line at 548 cm⁻¹ is 67% as strong as the strongest, so the calculation's error could make them change places.", "For the three strongest lines by the unsettled areas, the sites with at least 15% of the kinetic energy are: Zn (52%) and Cd (36%) in the E line at 65 cm⁻¹; O2 (74%) and O1 (22%) in the A1 line at 548 cm⁻¹; Zn (55%) and Cd (42%) in the A1 line at 229 cm⁻¹. An element's sites are numbered in the structure's order.", "With a least direct gap of only 0.43 eV in r²SCAN, the Raman strengths are rough, and in our test a gap of 1.2 eV gave ZnO the wrong strongest line. They grow fast as a gap narrows, so any error in the gap shows in them, and a laser of 2.33 eV that is near the real gap, or above it, gives other strengths, by resonance.", "Polar modes are given at their transverse frequencies, with only the Raman area that is scattered within about 15 cm⁻¹ of those. Their longitudinal and oblique waves scatter at other frequencies, up to 571 cm⁻¹, and are left out of the lines, the total and the shares.", "The remaining notes are on the crystal's structure and ground state.", "Another structure of this formula, one from Alexandria in space group Pna2_1, lies 51 meV per atom below the crystal."]}, "run_times": {"this_property": ["r²SCAN DFPT Γ-point phonons, permittivity and Born charges with their ground state (4 atoms, 847 k-points, further k-points of its own for the field's response): 98 s on 4 vCPUs (Intel Xeon 6975P-C).", "r²SCAN DFPT Raman tensors and χ⁽²⁾ with their ground state (4 atoms, 196 k-points, 2,025-point k-mesh for the density and further k-points of its own for the field's response): 1.7 min on 16 vCPUs (AMD EPYC).", "Together these used 34 vCPU-minutes."]}}